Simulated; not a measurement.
{"formula": "SrCO3", "space_group": "P2_1/m", "property": "band gap", "method": {"name": "HSE06, without phonons or spin–orbit coupling, but for the values that name the coupling", "program": "dft"}, "notes": ["HSE06's band edges were sought on its k-mesh, at points where the ground state's bands lie at or near their edges, and where its own levels pointed to a narrower gap. So a place that symmetry doesn't fix is usually taken from those bands, and is only rough.", "Coordinates of k are in the reciprocal axes of the conventional cell."], "caution": "The crystal's structure or ground state is in some doubt; see the notes after the results.", "structure": {"cell": {"a": 4.298, "b": 5.081, "c": 6.419, "beta": 108.22}, "sites": [["Sr", "2e", 0.1082, 0.25, 0.2723], ["C", "2e", 0.5013, 0.25, 0.746], ["O", "2e", 0.8029, 0.25, 0.8683], ["O", "4f", 0.3554, 0.0307, 0.6785]], "relaxed_in": "r²SCAN", "starting_structure": "a guess, made by putting other elements into another crystal's structure, and relaxing or resizing it with learned potentials"}, "values": {"band_gap_eV": 6.52, "gap_type": "indirect", "valence_top_at": "zone-boundary point k = (0.5, 0, 0)", "conduction_bottom_at": "near k = (0.33, 0, −0.38)", "least_direct_gap_eV": 6.67, "least_direct_gap_at": "near k = (0.32, 0, −0.45)", "band_gap_with_spin_orbit_eV": 6.52}, "ground_state": {"method": "r²SCAN", "program": "dft", "energy_above_hull_meV_per_atom": 18, "band_gap_eV": 5.24, "magnetic_order": "none"}, "notes_on_the_results": {"notes": ["Spin–orbit coupling doesn't change the gap in r²SCAN on this structure, and so is taken not to change HSE06's.", "The remaining notes are on the crystal's structure and ground state.", "The crystal's relaxation moved far from the starting structure.", "The crystal's relaxation began in space group P-1 with 20 atoms in the primitive cell, and ended within 0.03 Å of the higher symmetry of space group P2_1/m.", "The crystal lies 18 meV per atom above another structure of this formula, a measured one (COD 9008198) in space group Pnma."], "on_the_method": {"known_error": "In our tests on 19 crystals other than halides to which it gave over 6 eV, HSE06 missed the measured gap, mostly an edge of absorption, by 0.65 eV on average, and was usually too narrow."}}, "run_times": {"this_property": ["HSE06 single point with band energies (10 atoms, 40 k-points, bands at 4 k-points): 8 s on 16 vCPUs (AMD EPYC).", "r²SCAN+SOC single point with band energies (10 atoms, 72 k-points, with a search for the band edges over many further k-points): 7 s on 16 vCPUs (AMD EPYC).", "Together these used 4.0 vCPU-minutes.", "Of these, the runs added for a study of the band edges with spin–orbit coupling (methods run: r²SCAN+SOC) used 1.9 vCPU-minutes.", "A calculation may also rest on runs that weren't added for it."]}}